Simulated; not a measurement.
{"formula": "Ba4Ag3Te", "space_group": "Pm", "property": "electric field gradients and quadrupole couplings", "method": {"name": "r²SCAN", "program": "dft", "known_error": "In our tests on 74 crystals, none a known magnet or with a U, 83 quadrupole couplings lay typically 10% from the measured ones, but small ones can be far off, and in four salts with nearly degenerate d orbitals Fe's Mössbauer splittings were mostly 1.6 to 3 times too large."}, "notes": ["The gradients are for atoms at rest. Vzz is the tensor's principal value of largest size. A coupling is the size of eQVzz/h, for the isotope's tabulated quadrupole moment Q (Stone, IAEA, INDC(NDS)-0833, 2021). A site's number counts its element's sites in the structure's order.", "Spin–orbit coupling is left out, which can move the gradients at and beside Te. In our tests it moved some heavy elements' by next to nothing, and Bi's in Bi₂Se₃ by over half.", "The gradients are those of the magnetic state, whose order, uneven filling of the orbitals or slight distortion can give a site a gradient or an asymmetry that the structure's symmetry forbids. Where it makes a site's atoms differ, the largest is given. An NQR line leaves out the hyperfine field of that order, which would split it."], "caution": "Some of these results are doubtful; see the notes after them.", "values": {"sites": {"Ba1": {"Vzz_1e21_V_per_m2": -7.05, "asymmetry": 0.87, "Vzz_axis": "at 86° to its shortest bond (to Ag)", "isotope": "137Ba", "quadrupole_coupling_size_MHz": 40.2, "highest_NQR_line_MHz": 22.5}, "Ba2": {"Vzz_1e21_V_per_m2": 4.48, "asymmetry": 0.34, "Vzz_axis": "towards a neighbouring Ag", "isotope": "137Ba", "quadrupole_coupling_size_MHz": 25.6, "highest_NQR_line_MHz": 13.0}, "Ba3": {"Vzz_1e21_V_per_m2": 7.0, "asymmetry": 0.14, "Vzz_axis": "towards a neighbouring Ag", "isotope": "137Ba", "quadrupole_coupling_size_MHz": 39.9, "highest_NQR_line_MHz": 20.0}, "Ba4": {"Vzz_1e21_V_per_m2": 1.43, "asymmetry": 0.31, "Vzz_axis": "at 76° to its shortest bond (to Ag)", "isotope": "137Ba", "quadrupole_coupling_size_MHz": 8.16, "highest_NQR_line_MHz": 4.15}, "Ag1": {"Vzz_1e21_V_per_m2": 2.96, "asymmetry": 0.99}, "Ag2": {"Vzz_1e21_V_per_m2": 5.64, "asymmetry": 0.69}, "Ag3": {"Vzz_1e21_V_per_m2": 8.86, "asymmetry": 0.46}, "Te": {"Vzz_1e21_V_per_m2": -2.51, "asymmetry": 0.19}}}, "structure": {"cell": {"a": 6.693, "b": 5.083, "c": 8.846, "beta": 90.91}, "sites": [["Ba", "1a", 0, 0, 0], ["Ba", "1a", 0.2129, 0, 0.5162], ["Ba", "1b", 0.4908, 0.5, 0.8798], ["Ba", "1b", 0.6938, 0.5, 0.377], ["Ag", "1a", 0.5281, 0, 0.145], ["Ag", "1a", 0.7307, 0, 0.6613], ["Ag", "1b", 0.9571, 0.5, 0.7222], ["Te", "1b", 0.1821, 0.5, 0.2377]], "relaxed_in": "r²SCAN", "starting_structure": "a calculated one from the Open Quantum Materials Database"}, "ground_state": {"method": "r²SCAN", "program": "dft", "energy_above_hull_meV_per_atom": 104, "magnetic_order": "ferromagnetic", "kind_of_order_is_decided_in_this_method": false}, "notes_on_the_results": {"notes": ["At Ag1, Ag2, Ag3 and Te, a coarser mesh of k-points may change the gradient by up to a quarter, or by 0.04 × 10²¹ V/m² where it is small.", "Where the asymmetry is near 1, Vzz's sign and axis say little.", "The remaining notes are on the crystal's structure and ground state.", "The magnetic order is undecided, since no order with opposed spins was tried. DFT often gives a metal weak moments that the real one lacks, so this one's may not be real."]}, "run_times": {"this_property": ["r²SCAN single point with electric field gradients, 2 runs (8 atoms, spin-polarised): 2.2 min (630 k-points) and 3.7 min (1,280 k-points) on 16 vCPUs (AMD EPYC)."]}}